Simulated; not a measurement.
{"formula": "C28H8F10S4", "space_group": "P-1", "property": "spin–orbit splittings at the band edges", "method": {"name": "r²SCAN with spin–orbit coupling", "program": "dft", "known_error": "In our tests on 11 semiconductors with no atom heavier than tellurium, r²SCAN's split-off energies were typically 5% under the measured ones (in Carrier and Wei, arXiv:cond-mat/0403409), while its gaps are usually too narrow, and its spin splittings have had only one test against measurement (Sakano et al., arXiv:1205.3005)."}, "notes": ["The bands, and so the gap, were made self-consistent with spin–orbit coupling, with no atom moved.", "The crystal has an inversion, which with time reversal keeps every level twofold, so no band's spins are split.", "Coordinates of k are in the reciprocal axes of the conventional cell."], "caution": "The crystal's structure or ground state is in some doubt; see the notes after the results.", "values": {"r²SCAN_gap_without_the_coupling_eV": 1.4, "r²SCAN_gap_with_the_coupling_eV": 1.4, "valence_top_at": "zone-boundary point k = (0, 0.5, 0)", "conduction_bottom_at": "zone-boundary point k = (0.5, 0.5, 0)", "valence_spin_splitting_meV": 0, "valence_spin_splitting_coefficient_α_eV_Å": 0, "conduction_spin_splitting_meV": 0, "conduction_spin_splitting_coefficient_α_eV_Å": 0}, "structure": {"cell": {"a": 6.278, "b": 7.502, "c": 12.456, "alpha": 88.81, "beta": 78.7, "gamma": 81.65}, "sites": [["C", "2i", 0.0066, 0.0951, 0.1859], ["C", "2i", 0.0205, 0.1739, 0.3745], ["C", "2i", 0.0577, 0.5011, 0.044], ["C", "2i", 0.0851, 0.7469, 0.5197], ["C", "2i", 0.0893, 0.8259, 0.7136], ["C", "2i", 0.1657, 0.5586, 0.2217], ["C", "2i", 0.1723, 0.6179, 0.3295], ["C", "2i", 0.222, 0.0102, 0.1682], ["C", "2i", 0.239, 0.0895, 0.3516], ["C", "2i", 0.2662, 0.418, 0.0508], ["C", "2i", 0.3063, 0.6865, 0.4824], ["C", "2i", 0.3274, 0.4509, 0.1502], ["C", "2i", 0.3384, 0.0091, 0.252], ["C", "2i", 0.3552, 0.6147, 0.3763], ["H", "2i", 0.371, 0.3352, 0.9855], ["H", "2i", 0.4304, 0.697, 0.5296], ["H", "2i", 0.4838, 0.3957, 0.1703], ["H", "2i", 0.52, 0.5665, 0.3333], ["S", "2i", 0.0612, 0.2882, 0.5812], ["S", "2i", 0.0624, 0.3787, 0.8369], ["F", "2i", 0.1064, 0.8963, 0.8943], ["F", "2i", 0.2969, 0.7446, 0.7041], ["F", "2i", 0.3164, 0.9333, 0.0723], ["F", "2i", 0.3613, 0.0821, 0.4288], ["F", "2i", 0.4542, 0.0709, 0.7635]], "relaxed_in": "r²SCAN+rVV10", "starting_structure": "a measured one from the Crystallography Open Database"}, "ground_state": {"method": "r²SCAN+rVV10", "program": "dft", "energy_above_hull_meV_per_atom": 331, "magnetic_order": "none"}, "notes_on_the_results": {"notes": ["Without the coupling, neither edge is a threefold level that lies clear of the other bands, so no split-off energy is given.", "The remaining notes are on the crystal's structure and ground state.", "In our tests on crystals of molecules, so narrow a gap in r²SCAN+rVV10 was typically 25 to 40% narrower than HSE06's, which may itself be too narrow."]}, "run_times": {"this_property": ["r²SCAN single point, 2 runs (50 atoms): 11 s (18 k-points) and 22 s (72 k-points) on 16 vCPUs (Intel Xeon).", "r²SCAN single point with band energies, 3 runs (50 atoms, 18 k-points): from 11 s (bands at 29 k-points) to 60 s (bands at 105 k-points) on 16 vCPUs, summing to 87 s.", "r²SCAN+SOC single point with band energies (50 atoms, 18 k-points, with a search for the band edges over many further k-points): 22 s on 16 vCPUs (AMD EPYC).", "Together these used 38 vCPU-minutes."]}}